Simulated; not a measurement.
{"formula": "Ti8Al", "space_group": "I4/mmm", "property": "magnetic ground state among collinear orders", "method": {"name": "r²SCAN", "program": "dft", "known_error": "On metals with no moment on V to Ni or in an f shell in our tests, it told rightly whether a magnet has a net moment or is an antiferromagnet in 4 of 7, gave moments to 7 of 18 that have no magnetic order, and made weak magnets' moments several times too large. Its competing phases and elements may have used any of our builds. Put on one zero, their energies agreed within 0.13 meV per atom in nine of ten, but about one magnetic run in fifty ended in another state."}, "notes": ["The moments are spins alone, and a site's is that within a sphere whose radius is about 0.4 of its atom's shortest bond.", "A label such as Ti1 counts that element's sites, in the structure's order."], "caution": "Some of these results are doubtful; see the notes after them.", "values": {"magnetic_order": "antiferromagnetic", "kind_of_order_is_decided_in_this_method": false, "net_moment_μB_per_formula_unit": 0.0, "site_moments_μB": {"Ti1": [0.4, -0.4], "Ti2": [0.09, -0.09, 0.0]}, "list_of_orders": [{"order": "the ground state's order (spins opposed in all of the Ti1–Ti1 pairs at 2.88 Å and half at 2.92 Å)", "energy_meV_per_magnetic_atom": -0.8}, {"order": "no moments", "energy_meV_per_magnetic_atom": 0}]}, "structure": {"cell": {"a": 8.779, "c": 3.995}, "sites": [["Ti", "8h", 0.3337, 0.3337, 0], ["Ti", "8i", 0.334, 0, 0], ["Al", "2a", 0, 0, 0]], "relaxed_in": "r²SCAN", "starting_structure": "a calculated one from the Alexandria database"}, "ground_state": {"method": "r²SCAN", "program": "dft", "energy_above_hull_meV_per_atom": 54}, "notes_on_the_results": {"notes": ["By their coarse meshes of k-points, the list's energies can be several meV off.", "The magnetic order is undecided, since the lowest states are too close to rank with confidence. The values are for one of them. Spins are opposed in all of the Ti1–Ti1 pairs at 2.88 Å and in half at 2.92 Å. The spins form alternating (100) layers, 1.5 to 2.9 Å apart. DFT often gives a metal weak moments that the real one lacks, so this one's may not be real.", "This is the lowest state found from 11 collinear starts. The list's distances and energies, per magnetic atom, are from rougher runs with fewer k-points, on the structure relaxed from parallel spins. With the two compared states relaxed and with the full k-points, this state lies 1.3 meV per magnetic atom below the state without moments. The atoms that count as magnetic here are half of the Ti."]}}